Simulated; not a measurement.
{"series": "Crystals in Pm-3m with 1 Tl and 1 X in the primitive cell: Hall coefficients", "what_changes": "the element X, and at times its site or the structure's type", "about": "These values are gathered from the members' own records, and the series may have further members that aren't given here. A pair of members is compared in the methods that have both. The methods disagree on it if two put it in opposite orders, each by more than any stated margin, and it's otherwise too close to tell if one is within that margin. Signs are counted likewise. A percentage is null where the mean size is within the margin. Agreement between methods doesn't show that they're right.", "quantities": [{"quantity": "the mean weak-field Hall coefficient at 295 K, for equal mean free paths, in 1e-10 m³/C", "methods_and_checks": ["Plane-wave PAW DFT, on perfect crystals at zero pressure, some of which may really be disordered, or stable only at another pressure or temperature. The main method is r²SCAN. Every method takes the main one's 0 K lattice. The transport is semiclassical, and the scattering isn't calculated: all states are assumed to have equal paths. The mean is a third of the Hall tensor's trace, and is negative for electrons. Our Hall coefficients missed their lab check, which was fixed beforehand for equal paths. In 15 nonmagnetic compounds at room temperature, two of them silicides and none an aluminide, the main method's differed from the measured ones by a median 59%, with one sign wrong, and 5 of 14 elements' signs were wrong too. For equal times the compounds' differed by 57%, with no sign wrong. With the phonons' own scattering they differed by 39%, with no sign wrong, in the 14 that gave a value. Most of the measurements are of films or were read off figures, and three doubtful ones were left out. Other studies of three of our worst misses, which we looked for only afterwards, differ from those used by up to tenfold and lie nearer to ours, so these figures may overstate our errors up to twofold."], "members": [{"member": "LiTl (Pm-3m)", "note": "In r²SCAN its bands' parts of the mean Hall coefficient for equal paths nearly cancel, so unequal scattering could change even its sign.", "r²SCAN": -0.111, "PBEsol": -0.139, "LAK": -0.132, "HSE06": -0.106, "r²SCAN with spin–orbit coupling": -0.323}, {"member": "MgTl (Pm-3m)", "note": "In r²SCAN its bands' parts of the mean Hall coefficient for equal paths nearly cancel, so unequal scattering could change even its sign.", "r²SCAN": -0.505, "PBEsol": -0.724, "LAK": -0.762, "HSE06": -0.638, "r²SCAN with spin–orbit coupling": -0.622}, {"member": "CaTl (Pm-3m)", "r²SCAN": 0.476, "PBEsol": 0.018, "LAK": 0.492, "HSE06": 0.07, "r²SCAN with spin–orbit coupling": 0.146}, {"member": "SrTl (Pm-3m)", "note": "In r²SCAN its bands' parts of the mean Hall coefficient for equal paths nearly cancel, so unequal scattering could change even its sign.", "r²SCAN": 0.587, "PBEsol": -0.486, "LAK": 0.664, "HSE06": -0.057, "r²SCAN with spin–orbit coupling": 0.146}, {"member": "YTl (Pm-3m)", "note": "In r²SCAN its bands' parts of the mean Hall coefficient for equal paths nearly cancel, so unequal scattering could change even its sign.", "r²SCAN": -2.17, "PBEsol": -2.92, "LAK": -1.9, "HSE06": -2.01, "r²SCAN with spin–orbit coupling": -2.09}, {"member": "LaTl (Pm-3m)", "note": "The mean Hall coefficient's sign depends on the scattering: r²SCAN's for equal paths is the opposite of that for equal times and the phonons' own scattering in r²SCAN, PBEsol and RPBE, and so may be wrong. In r²SCAN its bands' parts of the mean Hall coefficient for equal paths nearly cancel, so unequal scattering could change even its sign.", "r²SCAN": 0.501, "PBEsol": -0.212, "LAK": 3.45, "HSE06": 0.602, "r²SCAN with spin–orbit coupling": 3.06}, {"member": "HgTl (Pm-3m)", "r²SCAN": -2.85, "PBEsol": -2.73, "LAK": -2.92, "HSE06": -2.6, "r²SCAN with spin–orbit coupling": -2.54}], "agreement": {"margin": 0.05, "all methods": {"on_each_member's_sign": {"agree": 4, "disagree": 2, "too_close_to_tell": 1}, "on_each_pair's_order": {"agree": 15, "disagree": 6}}, "PBEsol against r²SCAN": {"on_each_member's_sign": {"agree": 4, "disagree": 2, "too_close_to_tell": 1}, "on_each_pair's_order": {"agree": 15, "disagree": 5, "too_close_to_tell": 1}, "mean_difference": -0.446, "mean_absolute_difference_as_percent_of_the_mean_size": 46.7, "mean_absolute_difference_in_changes_between_members_as_percent_of_their_mean_size": 33.2}, "LAK against r²SCAN": {"on_each_member's_sign": {"agree": 7, "disagree": 0}, "on_each_pair's_order": {"agree": 19, "disagree": 1, "too_close_to_tell": 1}, "mean_difference": 0.423, "mean_absolute_difference_as_percent_of_the_mean_size": 50.8, "mean_absolute_difference_in_changes_between_members_as_percent_of_their_mean_size": 62.5}, "HSE06 against r²SCAN": {"on_each_member's_sign": {"agree": 6, "disagree": 1}, "on_each_pair's_order": {"agree": 17, "disagree": 2, "too_close_to_tell": 2}, "mean_difference": -0.0953, "mean_absolute_difference_as_percent_of_the_mean_size": 23.6, "mean_absolute_difference_in_changes_between_members_as_percent_of_their_mean_size": 24.3}, "r²SCAN with spin–orbit coupling against r²SCAN": {"on_each_member's_sign": {"agree": 7, "disagree": 0}, "on_each_pair's_order": {"agree": 18, "disagree": 1, "too_close_to_tell": 2}, "mean_difference": 0.264, "mean_absolute_difference_as_percent_of_the_mean_size": 56.2, "mean_absolute_difference_in_changes_between_members_as_percent_of_their_mean_size": 63.6}}}, {"quantity": "the mean weak-field Hall coefficient at 295 K, for equal relaxation times, in 1e-10 m³/C", "methods_and_checks": ["Plane-wave PAW DFT, on perfect crystals at zero pressure, some of which may really be disordered, or stable only at another pressure or temperature. The main method is r²SCAN. Every method takes the main one's 0 K lattice. The transport is semiclassical, and the scattering isn't calculated: all states are assumed to have equal times. The mean is a third of the Hall tensor's trace, and is negative for electrons. Our Hall coefficients missed their lab check, which was fixed beforehand for equal paths. In 15 nonmagnetic compounds at room temperature, two of them silicides and none an aluminide, the main method's differed from the measured ones by a median 59%, with one sign wrong, and 5 of 14 elements' signs were wrong too. For equal times the compounds' differed by 57%, with no sign wrong. With the phonons' own scattering they differed by 39%, with no sign wrong, in the 14 that gave a value. Most of the measurements are of films or were read off figures, and three doubtful ones were left out. Other studies of three of our worst misses, which we looked for only afterwards, differ from those used by up to tenfold and lie nearer to ours, so these figures may overstate our errors up to twofold."], "members": [{"member": "LiTl (Pm-3m)", "note": "In r²SCAN its bands' parts of the mean Hall coefficient for equal paths nearly cancel, so unequal scattering could change even its sign.", "r²SCAN": -0.018, "PBEsol": -0.017, "LAK": -0.027, "HSE06": 0.005, "r²SCAN with spin–orbit coupling": -0.377}, {"member": "MgTl (Pm-3m)", "note": "In r²SCAN its bands' parts of the mean Hall coefficient for equal paths nearly cancel, so unequal scattering could change even its sign.", "r²SCAN": -0.428, "PBEsol": -0.477, "LAK": -0.569, "HSE06": -0.425, "r²SCAN with spin–orbit coupling": -0.231}, {"member": "CaTl (Pm-3m)", "r²SCAN": 0.367, "PBEsol": 0.454, "LAK": 0.32, "HSE06": 0.306, "r²SCAN with spin–orbit coupling": -0.145}, {"member": "SrTl (Pm-3m)", "note": "In r²SCAN its bands' parts of the mean Hall coefficient for equal paths nearly cancel, so unequal scattering could change even its sign.", "r²SCAN": 1.08, "PBEsol": 0.274, "LAK": 0.965, "HSE06": 0.82, "r²SCAN with spin–orbit coupling": 0.106}, {"member": "YTl (Pm-3m)", "note": "In r²SCAN its bands' parts of the mean Hall coefficient for equal paths nearly cancel, so unequal scattering could change even its sign.", "r²SCAN": -8.82, "PBEsol": -10.2, "LAK": -8.76, "HSE06": -6.96, "r²SCAN with spin–orbit coupling": -9.85}, {"member": "LaTl (Pm-3m)", "note": "The mean Hall coefficient's sign depends on the scattering: r²SCAN's for equal paths is the opposite of that for equal times and the phonons' own scattering in r²SCAN, PBEsol and RPBE, and so may be wrong. In r²SCAN its bands' parts of the mean Hall coefficient for equal paths nearly cancel, so unequal scattering could change even its sign.", "r²SCAN": -10.7, "PBEsol": -12.2, "LAK": -9.51, "HSE06": -11.0, "r²SCAN with spin–orbit coupling": -11.3}, {"member": "HgTl (Pm-3m)", "r²SCAN": -2.32, "PBEsol": -2.29, "LAK": -2.37, "HSE06": -2.24, "r²SCAN with spin–orbit coupling": -2.24}], "agreement": {"margin": 0.05, "all methods": {"on_each_member's_sign": {"agree": 5, "disagree": 1, "too_close_to_tell": 1}, "on_each_pair's_order": {"agree": 19, "disagree": 2}}, "PBEsol against r²SCAN": {"on_each_member's_sign": {"agree": 6, "disagree": 0, "too_close_to_tell": 1}, "on_each_pair's_order": {"agree": 20, "disagree": 1}, "mean_difference": -0.517, "mean_absolute_difference_as_percent_of_the_mean_size": 16.2, "mean_absolute_difference_in_changes_between_members_as_percent_of_their_mean_size": 15.0}, "LAK against r²SCAN": {"on_each_member's_sign": {"agree": 6, "disagree": 0, "too_close_to_tell": 1}, "on_each_pair's_order": {"agree": 21, "disagree": 0}, "mean_difference": 0.127, "mean_absolute_difference_as_percent_of_the_mean_size": 6.8, "mean_absolute_difference_in_changes_between_members_as_percent_of_their_mean_size": 7.8}, "HSE06 against r²SCAN": {"on_each_member's_sign": {"agree": 6, "disagree": 0, "too_close_to_tell": 1}, "on_each_pair's_order": {"agree": 21, "disagree": 0}, "mean_difference": 0.192, "mean_absolute_difference_as_percent_of_the_mean_size": 10.9, "mean_absolute_difference_in_changes_between_members_as_percent_of_their_mean_size": 12.9}, "r²SCAN with spin–orbit coupling against r²SCAN": {"on_each_member's_sign": {"agree": 5, "disagree": 1, "too_close_to_tell": 1}, "on_each_pair's_order": {"agree": 20, "disagree": 1}, "mean_difference": -0.457, "mean_absolute_difference_as_percent_of_the_mean_size": 15.8, "mean_absolute_difference_in_changes_between_members_as_percent_of_their_mean_size": 10.8}}}, {"quantity": "the mean weak-field Hall coefficient at 295 K, for the phonons' own scattering, in 1e-10 m³/C", "methods_and_checks": ["Plane-wave PAW DFT, on perfect crystals at zero pressure, some of which may really be disordered, or stable only at another pressure or temperature. The main method is r²SCAN. The linearised Boltzmann equation was solved at 295 K, at each functional's own 0 K lattice and without spin–orbit coupling, with harmonic phonons and their couplings from density-functional perturbation theory. It leaves out thermal expansion, anharmonicity, defects and all other scattering. The mean is a third of the Hall tensor's trace, and is negative for electrons. Our Hall coefficients missed their lab check, which was fixed beforehand for equal paths. In 15 nonmagnetic compounds at room temperature, two of them silicides and none an aluminide, the main method's differed from the measured ones by a median 59%, with one sign wrong, and 5 of 14 elements' signs were wrong too. For equal times the compounds' differed by 57%, with no sign wrong. With the phonons' own scattering they differed by 39%, with no sign wrong, in the 14 that gave a value. Most of the measurements are of films or were read off figures, and three doubtful ones were left out. Other studies of three of our worst misses, which we looked for only afterwards, differ from those used by up to tenfold and lie nearer to ours, so these figures may overstate our errors up to twofold."], "members": [{"member": "LiTl (Pm-3m)", "note": "In r²SCAN, PBEsol and RPBE the program puts the Hall tensor's numerical error at over 5%. In r²SCAN, PBEsol and RPBE the program warned that its phonons hadn't converged with their meshes.", "r²SCAN": -0.101, "PBEsol": -0.061, "RPBE": -0.06}, {"member": "MgTl (Pm-3m)", "note": "In r²SCAN and PBEsol the program puts the Hall tensor's numerical error at over 5%.", "r²SCAN": -0.027, "PBEsol": -0.079, "RPBE": -0.62}, {"member": "CaTl (Pm-3m)", "note": "In RPBE the program puts the Hall tensor's numerical error at over 5%.", "r²SCAN": 0.431, "PBEsol": 0.829, "RPBE": 0.141}, {"member": "SrTl (Pm-3m)", "note": "In RPBE the program puts the Hall tensor's numerical error at over 5%. In r²SCAN and PBEsol the program warned that its phonons hadn't converged with their meshes.", "r²SCAN": 1.24, "PBEsol": 1.39, "RPBE": 0.186}, {"member": "YTl (Pm-3m)", "r²SCAN": -4.84, "PBEsol": -7.14, "RPBE": -5.26}, {"member": "LaTl (Pm-3m)", "r²SCAN": -9.07, "PBEsol": -10.6, "RPBE": -9.66}, {"member": "HgTl (Pm-3m)", "note": "In RPBE its mean free path is only a few atomic spacings, where the Boltzmann equation is unreliable. In r²SCAN, PBEsol and RPBE the program warned that its phonons hadn't converged with their meshes.", "r²SCAN": -2.31, "PBEsol": -2.03, "RPBE": -2.78}], "agreement": {"margin": 0.05, "all methods": {"on_each_member's_sign": {"agree": 6, "disagree": 0, "too_close_to_tell": 1}, "on_each_pair's_order": {"agree": 19, "disagree": 1, "too_close_to_tell": 1}}, "PBEsol against r²SCAN": {"on_each_member's_sign": {"agree": 6, "disagree": 0, "too_close_to_tell": 1}, "on_each_pair's_order": {"agree": 20, "disagree": 0, "too_close_to_tell": 1}, "mean_difference": -0.431, "mean_absolute_difference_as_percent_of_the_mean_size": 26.4, "mean_absolute_difference_in_changes_between_members_as_percent_of_their_mean_size": 27.2}, "RPBE against r²SCAN": {"on_each_member's_sign": {"agree": 6, "disagree": 0, "too_close_to_tell": 1}, "on_each_pair's_order": {"agree": 19, "disagree": 1, "too_close_to_tell": 1}, "mean_difference": -0.482, "mean_absolute_difference_as_percent_of_the_mean_size": 19.2, "mean_absolute_difference_in_changes_between_members_as_percent_of_their_mean_size": 9.3}}}, {"quantity": "the transverse magnetoresistance at 295 K, in 10 T and for a path of 10 nm, in %", "methods_and_checks": ["Plane-wave PAW DFT, on perfect crystals at zero pressure, some of which may really be disordered, or stable only at another pressure or temperature. The main method is r²SCAN. Every method takes the main one's 0 K lattice. The transport is semiclassical, and the scattering isn't calculated: all states are assumed to have equal paths. It's a mean over three axes at right angles, and has no lab check."], "members": [{"member": "LiTl (Pm-3m)", "r²SCAN": 0.96, "PBEsol": 0.99, "LAK": 0.98, "HSE06": 0.95, "r²SCAN with spin–orbit coupling": 0.72}, {"member": "MgTl (Pm-3m)", "r²SCAN": 1.7, "PBEsol": 1.6, "LAK": 1.7, "HSE06": 1.7, "r²SCAN with spin–orbit coupling": 1.5}, {"member": "CaTl (Pm-3m)", "r²SCAN": 1.4, "PBEsol": 1.5, "LAK": 1.4, "HSE06": 1.6, "r²SCAN with spin–orbit coupling": 0.72}, {"member": "SrTl (Pm-3m)", "r²SCAN": 1.2, "PBEsol": 1.3, "LAK": 1.1, "HSE06": 1.4, "r²SCAN with spin–orbit coupling": 0.64}, {"member": "YTl (Pm-3m)", "r²SCAN": 0.69, "PBEsol": 0.77, "LAK": 0.68, "HSE06": 0.62, "r²SCAN with spin–orbit coupling": 0.74}, {"member": "LaTl (Pm-3m)", "r²SCAN": 0.94, "PBEsol": 1.1, "LAK": 0.62, "HSE06": 0.88, "r²SCAN with spin–orbit coupling": 0.68}, {"member": "HgTl (Pm-3m)", "r²SCAN": 0.36, "PBEsol": 0.39, "LAK": 0.34, "HSE06": 0.42, "r²SCAN with spin–orbit coupling": 0.45}], "agreement": {"margin": 0.01, "all methods": {"on_each_member's_sign": {"agree": 7, "disagree": 0}, "on_each_pair's_order": {"agree": 13, "disagree": 7, "too_close_to_tell": 1}}, "PBEsol against r²SCAN": {"on_each_member's_sign": {"agree": 7, "disagree": 0}, "on_each_pair's_order": {"agree": 20, "disagree": 1}, "mean_difference": 0.0571, "mean_absolute_difference_as_percent_of_the_mean_size": 8.3, "mean_absolute_difference_in_changes_between_members_as_percent_of_their_mean_size": 17.4}, "LAK against r²SCAN": {"on_each_member's_sign": {"agree": 7, "disagree": 0}, "on_each_pair's_order": {"agree": 20, "disagree": 1}, "mean_difference": -0.0614, "mean_absolute_difference_as_percent_of_the_mean_size": 6.5, "mean_absolute_difference_in_changes_between_members_as_percent_of_their_mean_size": 21.8}, "HSE06 against r²SCAN": {"on_each_member's_sign": {"agree": 7, "disagree": 0}, "on_each_pair's_order": {"agree": 21, "disagree": 0}, "mean_difference": 0.0457, "mean_absolute_difference_as_percent_of_the_mean_size": 8.3, "mean_absolute_difference_in_changes_between_members_as_percent_of_their_mean_size": 24.6}, "r²SCAN with spin–orbit coupling against r²SCAN": {"on_each_member's_sign": {"agree": 7, "disagree": 0}, "on_each_pair's_order": {"agree": 14, "disagree": 6, "too_close_to_tell": 1}, "mean_difference": -0.257, "mean_absolute_difference_as_percent_of_the_mean_size": 28.7, "mean_absolute_difference_in_changes_between_members_as_percent_of_their_mean_size": 63.0}}}]}